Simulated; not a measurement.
{"formula": "C13H9ClCu2N4", "space_group": "P-1", "property": "refractive index and optical absorption", "method": {"name": "r²SCAN+rVV10 by independent particles, moved to HSE06's gap, without excitons, local fields, phonons or spin–orbit coupling", "program": "dft", "known_error": "In our tests on 54 crystals with direct gaps over 1.2 eV, it missed the refractive index measured below the gap by 3% on average, while Abbe numbers were about a quarter too high, and absorption near the edge was often only half the measured."}, "notes": ["Local fields would lower the index and the absorption most for light polarised perpendicular to its layers. In our tests on four layered semiconductors, that index less the one within the layers was 0.2 to 0.6 too high, so a large birefringence may be half the real one, and a small one many times too small or of the wrong sign.", "The onsets share the error of HSE06's gap. In our tests on 80 compounds of Cu or Ag, HSE06 missed the measured gap by 0.35 eV on average, and was usually too narrow.", "The remaining notes are on the crystal's structure and ground state.", "r²SCAN binds monovalent Cu in halides too weakly against divalent Cu and the metal, by 0.3 to 0.5 eV for each Cu atom in our tests against measurement. So it makes the real CuCl, CuBr and CuI unstable, and halides with less Cu too stable.", "r²SCAN+rVV10 puts Cu's and Ag's filled d levels too high, so such a compound's gap is typically 0.6 to 1.1 eV too narrow, and can close."], "structure": {"cell": {"a": 8.542, "b": 9.174, "c": 9.701, "alpha": 62.84, "beta": 73.49, "gamma": 65.86}, "sites": [["Cu", "2i", 0.2274, 0.1952, 0.0833], ["Cu", "2i", 0.2369, 0.0205, 0.4602], ["C", "2i", 0.1275, 0.2479, 0.6659], ["C", "2i", 0.131, 0.201, 0.8222], ["C", "2i", 0.1785, 0.6027, 0.8651], ["C", "2i", 0.1868, 0.7191, 0.7119], ["C", "2i", 0.2552, 0.483, 0.1352], ["C", "2i", 0.2563, 0.3569, 0.3904], ["C", "2i", 0.2562, 0.3088, 0.5556], ["C", "2i", 0.258, 0.6024, 0.9731], ["C", "2i", 0.2785, 0.5026, 0.262], ["C", "2i", 0.341, 0.7261, 0.9173], ["C", "2i", 0.3445, 0.8374, 0.7626], ["C", "2i", 0.3796, 0.2679, 0.769], ["C", "2i", 0.3854, 0.3171, 0.6107], ["N", "2i", 0.2259, 0.3306, 0.186], ["N", "2i", 0.2259, 0.254, 0.3428], ["N", "2i", 0.2539, 0.212, 0.8752], ["N", "2i", 0.2681, 0.8364, 0.6591], ["H", "2i", 0.0248, 0.2365, 0.631], ["H", "2i", 0.0325, 0.1533, 0.9097], ["H", "2i", 0.1101, 0.5124, 0.8998], ["H", "2i", 0.1241, 0.7224, 0.6271], ["H", "2i", 0.2935, 0.6135, 0.2628], ["H", "2i", 0.4063, 0.7338, 0.9934], ["H", "2i", 0.4115, 0.9312, 0.7174], ["H", "2i", 0.4793, 0.2717, 0.8141], ["H", "2i", 0.4925, 0.3564, 0.5318], ["Cl", "2i", 0.1862, 0.9405, 0.2783]], "relaxed_in": "r²SCAN+rVV10", "starting_structure": "a measured one from the Crystallography Open Database"}, "values": {"refractive_index_at_long_wavelengths": 1.97, "electronic_permittivity": 3.88, "refractive_index_at_589_nm": 2.09, "refractive_index_at_589_nm_by_polarisation": {"at 50° from a": 1.7, "at 25° from b": 2.06, "nearly perpendicular to the ab plane": 2.44}, "birefringence_at_long_wavelengths": 0.58, "birefringence_at_589_nm": 0.742, "abbe_number": 8.4, "onset_of_direct_absorption_at_1_per_μm_eV": 2.82, "onset_above_band_gap_eV": 0.06, "onset_of_direct_absorption_at_10_per_μm_eV": 3.34, "direct_absorption_at_589_nm_per_μm": 0, "efficiency_of_an_ideal_solar_cell_0.5_μm_thick_by_direct_absorption_percent": 6.6}, "ground_state": {"method": "r²SCAN+rVV10", "program": "dft", "energy_above_hull_meV_per_atom": 244, "magnetic_order": "none"}, "notes_on_the_results": {"notes": ["Every transition is moved up by 1.19 eV, which makes the least direct gap 2.79 eV, as in HSE06. The band gap in HSE06 is 2.76 eV, and without phonons nothing is absorbed between the two.", "The transition across r²SCAN+rVV10's least direct gap, at Γ, is weak: its Kane energy 2|p|²/m is 0.10 eV, as a mean over polarisations. That is summed over the 2 transitions within about 0.03 eV of the lowest. The first transition at that point whose mean Kane energy is 1 eV or more lies 0.91 eV higher.", "Some polarisation reaches 1 per μm at 2.79 eV, and at 3.26 eV all of them do, a spread of 0.47 eV. The first polarisation lies at 17° from c and the last nearly perpendicular to the bc plane, 84° apart.", "Up to 10 eV, the mean ε₂, smoothed by 0.1 eV, has peaks of 4.7 at 3.7 eV, 3.5 at 5.4 eV and 2.8 at 7.0 eV.", "Sunlight (AM1.5G) offers 3.4 mA/cm² above the band gap of 2.76 eV, of which a film 500 nm thick on a mirror, with no reflection at its front, absorbs 2.9. With only the radiative loss of a perfect absorber with that gap, a film's efficiency would be 6.6%.", "The remaining notes are on the crystal's structure and ground state.", "Its volume ends 6% smaller than in the measured structure from which it began. The calculation leaves out thermal and zero-point expansion."]}, "run_times": {"this_property": ["HSE06 single point with band energies (58 atoms, 18 k-points, bands at 6 k-points): 39 s on 32 vCPUs (AMD EPYC).", "r²SCAN+rVV10 single point with independent-particle optics (58 atoms, 36 k-points, 271 bands, k·p interpolation between the k-points): 63 s on 16 vCPUs (AMD EPYC).", "r²SCAN+rVV10 single point with independent-particle optics (58 atoms, 36 k-points, 1 k-point for the optics, 76 empty bands): 50 s on 16 vCPUs (AMD EPYC).", "Together these used 51 vCPU-minutes."]}}